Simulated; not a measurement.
{"formula": "C28H30MnN4O8", "space_group": "P-1", "property": "Bader charges", "method": {"name": "r²SCAN+rVV10, with Bader's analysis of the density", "program": "our DFT code", "known_error": "In our tests on over 100 crystals, our DFT code's and VASP's mean charges of an element differed by 0.01 e in the median, and by about 0.3 e at most, in perchlorates, where our DFT code's match a calculation with all the electrons."}, "notes": ["Sites are numbered by element in the order of the structure's list, and are given only where an element's atoms differ by 0.05 e or more.", "A Bader charge is not an oxidation state: in a salt it's usually smaller, and in an alloy it also counts how the atoms share the space.", "Our own script averages the atoms' charges, and gives any maximum of the density on a bond between two like atoms of a non-metal or metalloid to those atoms.", "The remaining notes are on the crystal's structure and ground state.", "Without a U, the gap in r²SCAN+rVV10 of a compound with moments on an open d shell can be several times too narrow.", "r²SCAN+rVV10 can choose the wrong magnetic order, or give one to a crystal that really has none."], "caution": "The crystal's structure or ground state is in some doubt; see the notes after the results.", "structure": {"cell": {"a": 7.217, "b": 10.172, "c": 10.338, "alpha": 65.85, "beta": 76.7, "gamma": 70.86}, "sites": [["N", "2i", 0.147, 0.5048, 0.124], ["N", "2i", 0.2128, 0.8388, 0.8985], ["H", "2i", -0.0046, 0.2854, 0.4982], ["H", "2i", -0.0016, 0.8575, 0.7867], ["H", "2i", 0.0139, 0.5535, 0.0835], ["H", "2i", 0.0936, 0.0898, 0.5437], ["H", "2i", 0.1793, 0.2144, 0.3804], ["H", "2i", 0.1867, 0.5569, 0.1758], ["H", "2i", 0.1809, 0.4387, 0.5182], ["H", "2i", 0.213, 0.1923, 0.8148], ["H", "2i", 0.2278, 0.2018, 0.9581], ["H", "2i", 0.2134, 0.6761, 0.6732], ["H", "2i", 0.3056, 0.0209, 0.2685], ["H", "2i", 0.4283, 0.9676, 0.6253], ["H", "2i", 0.4468, 0.8096, 0.9992], ["H", "2i", 0.4487, 0.4481, 0.6245], ["H", "2i", 0.4404, 0.4467, 0.2674], ["Mn", "1a", 0, 0, 0], ["C", "2i", 0.1296, 0.1972, 0.4932], ["C", "2i", 0.1501, 0.802, 0.8086], ["C", "2i", 0.2461, 0.7776, 0.2547], ["C", "2i", 0.2667, 0.3942, 0.084], ["C", "2i", 0.2706, 0.7016, 0.7459], ["C", "2i", 0.2867, 0.2023, 0.5625], ["C", "2i", 0.2932, 0.3373, 0.5648], ["C", "2i", 0.3992, 0.776, 0.928], ["C", "2i", 0.4334, 0.0736, 0.6235], ["C", "2i", 0.4077, 0.7849, 0.3187], ["C", "2i", 0.4163, 0.9201, 0.3181], ["C", "2i", 0.4442, 0.3434, 0.6231], ["C", "2i", 0.4637, 0.6345, 0.7783], ["C", "2i", 0.4698, 0.3277, 0.1284], ["O", "2i", 0.1312, 0.9017, 0.1892], ["O", "2i", 0.2108, 0.1364, 0.9163], ["O", "2i", 0.2126, 0.3452, 0.0099], ["O", "2i", 0.2339, 0.6519, 0.2703]], "relaxed_in": "r²SCAN+rVV10", "starting_structure": "a measured one from the Crystallography Open Database"}, "values": {"mean_charges_e": {"N": -1.35, "H": 0.2, "Mn": 1.59, "C": 0.29, "O": -1.28}, "charges_of_unlike_sites_e": {"H1": 0.03, "H2": 0.1, "H3": 0.5, "H4": 0.03, "H5": 0.01, "H6": 0.53, "H7": 0.06, "H8": 0.6, "H9": 0.65, "H10": 0.07, "H11": 0.05, "H12": 0.05, "H13": 0.11, "H14": 0.06, "H15": 0.14, "C1": -0.01, "C2": 0.54, "C3": 1.73, "C4": 1.54, "C5": -0.01, "C6": -0.03, "C7": -0.06, "C8": 0.58, "C9": -0.04, "C10": -0.03, "C11": -0.03, "C12": -0.06, "C13": -0.05, "C14": -0.03, "O1": -1.3, "O2": -1.25, "O3": -1.27, "O4": -1.29}, "mean_basin_volumes_Å3": {"N": 15.1, "H": 5.4, "Mn": 10.0, "C": 9.8, "O": 17.1}}, "ground_state": {"method": "r²SCAN+rVV10", "program": "our DFT code", "energy_above_hull_meV_per_atom": 147, "magnetic_order": "ferromagnetic", "kind_of_order_is_decided_in_this_method": false}, "notes_on_the_results": {"notes": ["The remaining notes are on the crystal's structure and ground state.", "The magnetic order is undecided, since the lowest states are too close to rank with confidence. The spins lie 7.2 Å or more apart and hardly couple, so they would be paramagnetic at all but the lowest temperatures."]}, "run_times": {"this_property": ["Our DFT code, r²SCAN+rVV10 single point with Bader charges (71 atoms, 96 k-points, spin-polarised): 4.7 min on 16 vCPUs (Intel Xeon)."]}}